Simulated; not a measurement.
{"material": "Cu₃Sn with Co on 6 of 30 Cu sites and Bi on 1 of 10 Sn sites", "family": "alloyed compounds of solder joints and wire bonds", "design": {"compound": "Cu3Sn", "pad_additive": "Co", "pad_percent": 20, "solder_additive": "Bi", "solder_percent": 10}, "method": "r²SCAN with PAW at 550 eV and 0.25 eV of Methfessel–Paxton smearing, on a k-mesh that stands for a block about 54 Å wide (80 Å for cells of up to eight atoms). The cell and atoms are relaxed within their starting symmetry, from a measured structure or a listed one that a learned potential may have relaxed. Additives sit where the learned potential PET-MAD, by relaxing candidates, finds them lowest. The elements and rivals were relaxed beforehand in the same way. Where a crystal has no moments and its bands overlap by under 0.4 eV, its gap is given too, in r²SCAN and HSE06, without spin–orbit coupling.", "check_against_measurements": {"summary": "For plain compounds the change of volume passed its check against diffraction, where differences between two missed by 1.6 percentage points (root mean square, 106 crystals), or 2.1 for those of Fe and Co (19). So did an additive's effect on it in alloys without Fe or Co, missing by 0.8 in 10 series. The heat was compared with calorimetry on 52 crystals, and on 11 additions, whose effects it missed by 3.7 kJ for each mole of atoms, against a bar of 2.5, and the energy above rivals is unchecked.", "properties": {"change of volume": {"bar": "missed, with an error in an additive's effect of 1.01 percentage points in alloys with Fe or Co, the only ones that missed, against a bar of 1 and 1.7 for predicting no change", "least_change_taken_as_resolved": "2.2 percentage points"}, "heat of reaction": {"bar": "missed, with an error in a change of 11 kJ for each mole of atoms, against a bar of 8 and 27 for predicting no change", "least_change_taken_as_resolved": "11.1 kJ/mol of atoms"}}}, "no_result": "The electrons did not reach self-consistency.", "run_times": ["search of arrangements with the learned potential PET-MAD (40 atoms): 285 s on 16 vCPUs (Intel Xeon).", "r²SCAN relaxation of the cell (40 atoms): 5,347 s on 16 vCPUs (Intel Xeon).", "a step, with no result: 6,522 s on 60 vCPUs (Intel Xeon)."]}